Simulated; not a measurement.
{"series": "Guests making the same hops into vacancies of amorphous W₄N, in which only the guest changes", "guest": "Cu", "host": "amorphous W₄N", "what": "One Cu atom on a site of W, hopping into a vacancy of that site's element beside it. A real glass needn't diffuse by vacancies, which can close up, above all when it's warm.", "method": "Plane-wave PAW DFT in our DFT code, in neutral cells at the host's own lattice, with a Gaussian smearing of 0.1 eV and no vibrational terms. r²SCAN relaxed the atoms to about 0.025 eV/Å, and ran climbing-image elastic bands to 0.06, at the one k-point (¼, ¼, ¼) and without the program's default test that a top has only one unstable direction. Its energies are single points with a search for lower electronic states, on a shifted 2×2×2 mesh, with a smooth cutoff centred on 510 eV, and are extrapolated to no smearing. PBEsol and RPBE have the same structures, scaled to the host's volume in that functional, with no relaxation or search of their own, so a very low barrier can come out negative. They start from r²SCAN's state, or for a foreign guest from V to Ni afresh, with a moment on it.", "search": "The learned potential PET-MAD-S 1.6 tried 24 random vacancies, each with up to three of its nearest like atoms. 24 stayed open at both ends of a hop with a barrier, and each took its easiest such hop. r²SCAN ran 12 of them for the host's own atom, and these are among those that it confirmed. So they aren't a fair sample of all its sites, and probably favour that atom over a guest. A guest starts from that atom's band. The potential also relaxed three bowed paths for it, and r²SCAN ran the lowest that went another way, if that was about as low. Other neighbours' hops, and the vacancy's way back round the guest, weren't tried.", "definitions": "The substitution energy is that of exchanging a host atom for the guest, with both elements as reservoirs. It and the binding count from any lower state to which the host relaxed once its atom was put back (host_settled_by_eV). A vacancy's formation energy is against its own element too. The binding is positive where the guest makes the vacancy cheaper to form. The barrier is the path's top over its start. The activation over the host's own atom is the guest's barrier, less that atom's on the same hop and less the binding. An element's reference is its crystal, relaxed in each functional: face-centred cubic Cu; body-centred cubic W. A rate is (kT/h) exp(−barrier/kT), with that prefactor assumed, for a guest that is already at the start. It ignores the hop back, and so is no rate of diffusion. Neighbours lie within 0.45 Å of the sum of the two covalent radii. Charges and volumes are Bader's, and are null where the program warned of unstable basins at or beside the guest, and for Be, whose charges proved erratic. Moments are Hirshfeld's, and in a host that is otherwise no magnet a small one on the cell alone may be an artefact. atoms_near lists those within 3.6 Å of the guest, by their x, y and z from it in Å. band is at the one k-point, and gives each image's distance of the guest from its start in Å, and its energy in eV. Of the other bands, an unfinished one was usually stopped as too high, so its top is no saddle, and one to no well ends under 0.05 eV below its top. band's_warnings are the program's own codes. estimated_change_at_a_relaxed_volume_eV comes from the pressures and the bulk modulus, and isn't included in any value.", "lab_check": "This sort of host hasn't been checked. In metallic glasses, changes between guests in the main method's mean activation over the host's own atom missed those in measured activation energies of diffusion by 105% of their size.", "known_errors": "Sites differ, and one guest's barriers in one host scatter by a median 60% of their mean. A missed path leaves a barrier too high. Twice as many bowed paths from another seed moved 48 barriers by a mean of 0.000 eV (0.0% of their mean size). Going from the one k-point to the mesh moved 1309 barriers of voids and vacancies by a mean of 0.05 eV (5% of their mean size), and a 3×3×3 mesh then moved 16 voids' barriers by a mean of 0.02 eV (1% of their mean size). VASP's r²SCAN, on the same structures, differed from 23 barriers by a mean of 0.005 eV (0.5% of their mean size). The test of a top's order left 13 voids' barriers unchanged, 12 of them in metallic glasses. Three more, in trial cells of nitrides, gave no comparison, as the repeat found a lower start. No larger cell was tried.", "the_host": {"cells": "3 periodic cells with no surface, chosen from four or five for a low energy and no strong Bragg peak, though so small a cell can be partly ordered or demixed. Learned potentials quenched them from the melt (NEP89, under 1 GPa, at about 200 and 600 K/ps; PET-MAD-S 1.6 at about 1000 K/ps), with springs to keep hot anions from pairing. The learned PET-MAD-S 1.6 annealed each briefly and kept whichever of 550 or more local disturbances, swaps of unlike atoms among them, lowered it, and r²SCAN relaxed it to about zero stress. Such a glass can still settle further, and a deposited film can be more porous, less pure or crystalline.", "atoms_in_a_cell": {"N": 20, "W": 80}, "in_r²SCAN_without_spin": {"density_g_cm3": 17.42, "one_cell's_rough_bulk_modulus_GPa": 300, "states_at_the_Fermi_level_per_eV_and_atom": 0.53, "mean_Bader_charges_e": {"N": -1.56, "W": 0.39}}}, "over_the_hops": {"on_W_sites": {"substitution_energy_eV": {"count": 4, "mean": {"PBEsol": 0.56, "RPBE": 0.6}, "r²SCAN's_range": [0.1, 1.18], "r²SCAN's_standard_error": 0.22, "methods'_agreement_beyond_0.05_eV": {"on_each_member's_sign": {"agree": 3, "disagree": 1}, "on_each_pair's_order": {"agree": 5, "disagree": 0, "too_close_to_tell": 1}}}, "binding_to_the_vacancy_eV": {"count": 4, "mean": {"r²SCAN": 0.06, "PBEsol": 0.0, "RPBE": 0.1}, "r²SCAN's_range": [-0.2, 0.47], "r²SCAN's_standard_error": 0.14, "methods'_agreement_beyond_0.05_eV": {"on_each_member's_sign": {"agree": 2, "disagree": 1, "too_close_to_tell": 1}, "on_each_pair's_order": {"agree": 4, "disagree": 0, "too_close_to_tell": 2}}}, "barrier_eV": {"count": 4, "mean": {"r²SCAN": 0.41, "PBEsol": 0.38, "RPBE": 0.39}, "r²SCAN's_range": [0.23, 0.78], "r²SCAN's_standard_error": 0.12, "methods'_agreement_beyond_0.05_eV": {"on_each_member's_sign": {"agree": 4, "disagree": 0}, "on_each_pair's_order": {"agree": 5, "disagree": 0, "too_close_to_tell": 1}}}, "activation_over_the_host's_own_atom_eV": {"count": 4, "mean": {"r²SCAN": -0.46, "PBEsol": -0.29, "RPBE": -0.45}, "r²SCAN's_range": [-0.95, -0.07], "r²SCAN's_standard_error": 0.19, "methods'_agreement_beyond_0.05_eV": {"on_each_member's_sign": {"agree": 3, "disagree": 0, "too_close_to_tell": 1}, "on_each_pair's_order": {"agree": 5, "disagree": 1}}}}}, "hops": [{"hop": 1, "cell": 1, "between_sites_of": "W", "barrier_eV": {"r²SCAN": 0.78, "PBEsol": 0.78, "RPBE": 0.68}, "end_over_start_eV": {"r²SCAN": -0.62, "PBEsol": -0.6, "RPBE": -0.6}, "substitution_energy_eV": {"r²SCAN": 0.6, "PBEsol": 0.56, "RPBE": 0.63}, "binding_to_the_vacancy_eV": {"r²SCAN": -0.2, "PBEsol": -0.18, "RPBE": -0.16}, "activation_over_the_host's_own_atom_eV": {"r²SCAN": -0.52, "PBEsol": -0.4, "RPBE": -0.56}, "barrier_of_the_host's_own_atom_eV": {"r²SCAN": 1.49, "PBEsol": 1.36, "RPBE": 1.4}, "vacancy's_formation_energy_with_no_guest_eV": {"r²SCAN": 2.78, "PBEsol": 2.84, "RPBE": 2.61}, "log10_of_the_hop's_rate_per_s": {"100 °C": {"r²SCAN": 2.4, "PBEsol": 2.3, "RPBE": 3.8, "spread": 1.5}, "400 °C": {"r²SCAN": 7.3, "PBEsol": 7.3, "RPBE": 8.1, "spread": 0.8}}, "in_r²SCAN": {"with_no_vacancy": {"distance_from_the_site_Å": 0.1, "neighbours": {"W": {"count": 12, "shortest_Å": 2.54, "mean_Å": 2.76}}, "charge_e": -0.35, "volume_Å³": 11.7, "moment_μB": 0.0}, "at_the_start": {"neighbours": {"W": {"count": 11, "shortest_Å": 2.5, "mean_Å": 2.77}}, "charge_e": -0.35, "volume_Å³": 12.7, "moment_μB": 0.0, "atoms_near": "W -1.47 -1.38 1.46; W 2.54 0.28 0.56; W -0.69 -0.02 -2.57; W 1.42 1.60 -1.61; W -1.03 2.36 -0.86; W 0.45 0.28 2.69; W 1.84 -1.41 -1.55; W -0.72 -2.45 -1.24; W -2.77 -0.21 -0.67; W 0.99 2.58 1.11; W 1.67 -1.92 1.82"}, "at_the_top": {"neighbours": {"W": {"count": 9, "shortest_Å": 2.54, "mean_Å": 2.84}}, "charge_e": -0.19, "volume_Å³": 13.6, "moment_μB": 0.0}, "moving_most_across_the_top": "the guest", "at_the_end": {"neighbours": {"W": {"count": 11, "shortest_Å": 2.67, "mean_Å": 2.75}}, "charge_e": -0.44, "volume_Å³": 12.9, "moment_μB": 0.0}, "jump_Å": 2.49, "neighbours_left_behind": 6, "other_atoms_that_moved_over_1_Å": [], "band": [[0.0, 0.0], [0.0, 0.05], [0.3, 0.14], [1.2], [1.9, -0.15], [2.5, -0.77], [2.5, -0.76]], "moved_with_spin": false, "rise_in_the_cell's_pressure_from_start_to_top_GPa": 0.19, "estimated_change_at_a_relaxed_volume_eV": {"barrier": 0.01}}}, {"hop": 2, "cell": 1, "between_sites_of": "W", "barrier_eV": {"r²SCAN": 0.23, "PBEsol": 0.15, "RPBE": 0.23}, "substitution_energy_eV": {"r²SCAN": 1.18, "PBEsol": 1.24, "RPBE": 1.11}, "binding_to_the_vacancy_eV": {"r²SCAN": 0.47, "PBEsol": 0.36, "RPBE": 0.41}, "activation_over_the_host's_own_atom_eV": {"r²SCAN": -0.95, "PBEsol": -0.74, "RPBE": -0.82}, "barrier_of_the_host's_own_atom_eV": {"r²SCAN": 0.72, "PBEsol": 0.54, "RPBE": 0.64}, "vacancy's_formation_energy_with_no_guest_eV": {"r²SCAN": 2.78, "PBEsol": 2.98, "RPBE": 2.64}, "log10_of_the_hop's_rate_per_s": {"100 °C": {"r²SCAN": 9.8, "PBEsol": 10.8, "RPBE": 9.8, "spread": 1.0}, "400 °C": {"r²SCAN": 11.4, "PBEsol": 12.0, "RPBE": 11.4, "spread": 0.6}}, "in_r²SCAN": {"with_no_vacancy": {"distance_from_the_site_Å": 0.4, "neighbours": {"N": {"count": 2, "shortest_Å": 2.22, "mean_Å": 2.31}, "W": {"count": 9, "shortest_Å": 2.55, "mean_Å": 2.79}}, "charge_e": -0.08, "volume_Å³": 12.0, "moment_μB": 0.0}, "at_the_start": {"neighbours": {"N": {"count": 2, "shortest_Å": 2.2, "mean_Å": 2.2}, "W": {"count": 10, "shortest_Å": 2.58, "mean_Å": 2.9}}, "charge_e": 0.04, "volume_Å³": 12.5, "moment_μB": 0.0, "atoms_near": "N 0.54 -2.08 -0.48; N 1.26 0.98 -1.52; W -0.37 2.22 -1.26; W -0.37 0.31 2.56; W -1.58 -2.17 -0.08; W 0.83 2.30 1.24; W -2.30 0.08 -1.57; W 0.52 -2.17 1.67; W -2.20 1.79 0.89; W 0.29 0.05 -3.12; W -0.58 -2.22 -2.45; W 2.59 -2.10 -0.36; N -2.48 0.42 2.44; W 3.09 0.30 -1.73; N -3.57 0.28 0.03"}, "at_the_top": {"neighbours": {"N": {"count": 2, "shortest_Å": 2.11, "mean_Å": 2.15}, "W": {"count": 10, "shortest_Å": 2.6, "mean_Å": 2.91}}, "charge_e": 0.1, "volume_Å³": 12.3, "moment_μB": 0.0}, "moving_most_across_the_top": "N, 3.5 Å from the guest", "jump_Å": 2.83, "neighbours_left_behind": 8, "other_atoms_that_moved_over_1_Å": [], "band": [[0.0, 0.0], [0.2, 0.16], [0.4, 0.12], [0.9, 0.08], [1.5, -0.14], [2.0, -0.53], [2.5, -1.08], [2.8, -1.31], [2.8, -1.25], [2.8, -1.12], [2.8, -1.12]], "band's_warnings": ["neb_end_point"], "moved_with_spin": false, "rise_in_the_cell's_pressure_from_start_to_top_GPa": -0.41, "estimated_change_at_a_relaxed_volume_eV": {"barrier": -0.02}}}, {"hop": 3, "cell": 2, "between_sites_of": "W", "barrier_eV": {"r²SCAN": 0.32, "PBEsol": 0.24, "RPBE": 0.28}, "end_over_start_eV": {"r²SCAN": 0.01, "PBEsol": -0.15, "RPBE": -0.03}, "substitution_energy_eV": {"r²SCAN": 0.5, "PBEsol": 0.57, "RPBE": 0.56}, "binding_to_the_vacancy_eV": {"r²SCAN": 0.0, "PBEsol": 0.01, "RPBE": 0.05}, "activation_over_the_host's_own_atom_eV": {"r²SCAN": -0.07, "PBEsol": -0.07, "RPBE": -0.14}, "barrier_of_the_host's_own_atom_eV": {"r²SCAN": 0.39, "PBEsol": 0.3, "RPBE": 0.37}, "vacancy's_formation_energy_with_no_guest_eV": {"r²SCAN": 1.91, "PBEsol": 2.06, "RPBE": 1.84}, "log10_of_the_hop's_rate_per_s": {"100 °C": {"r²SCAN": 8.6, "PBEsol": 9.7, "RPBE": 9.1, "spread": 1.1}, "400 °C": {"r²SCAN": 10.8, "PBEsol": 11.4, "RPBE": 11.1, "spread": 0.6}}, "in_r²SCAN": {"with_no_vacancy": {"distance_from_the_site_Å": 0.0, "neighbours": {"W": {"count": 11, "shortest_Å": 2.53, "mean_Å": 2.8}}, "charge_e": -0.36, "volume_Å³": 12.9, "moment_μB": 0.0}, "at_the_start": {"neighbours": {"W": {"count": 10, "shortest_Å": 2.67, "mean_Å": 2.84}}, "charge_e": -0.28, "volume_Å³": 14.7, "moment_μB": 0.0, "atoms_near": "W -0.23 -2.23 -1.46; W 1.44 2.08 0.95; W 0.87 -0.53 2.53; W -0.98 0.72 -2.49; W 1.83 1.34 -1.63; W -1.40 -2.16 1.18; W -0.80 2.67 -0.84; W -2.71 -0.87 -0.73; W 1.39 -2.49 0.76; W 3.02 -0.20 0.52; N 2.72 -1.89 -0.63"}, "at_the_top": {"neighbours": {"W": {"count": 8, "shortest_Å": 2.65, "mean_Å": 2.79}}, "charge_e": -0.2, "volume_Å³": 14.3, "moment_μB": 0.0}, "moving_most_across_the_top": "the guest", "at_the_end": {"neighbours": {"W": {"count": 12, "shortest_Å": 2.71, "mean_Å": 2.93}}, "charge_e": -0.23, "volume_Å³": 13.8, "moment_μB": 0.0}, "jump_Å": 1.77, "neighbours_left_behind": 4, "other_atoms_that_moved_over_1_Å": ["W 1.2"], "band": [[0.0, 0.0], [0.0, -0.03], [0.3, 0.07], [0.6], [0.9, 0.16], [1.5, -0.03], [1.8, -0.16]], "band's_warnings": ["neb_end_point"], "moved_with_spin": false, "rise_in_the_cell's_pressure_from_start_to_top_GPa": -0.48, "estimated_change_at_a_relaxed_volume_eV": {"barrier": -0.03}}}, {"hop": 4, "cell": 3, "between_sites_of": "W", "barrier_eV": {"r²SCAN": 0.32, "PBEsol": 0.34, "RPBE": 0.36}, "end_over_start_eV": {"r²SCAN": 0.09, "PBEsol": 0.11, "RPBE": 0.13}, "substitution_energy_eV": {"r²SCAN": 0.1, "PBEsol": -0.14, "RPBE": 0.1}, "binding_to_the_vacancy_eV": {"r²SCAN": -0.01, "PBEsol": -0.2, "RPBE": 0.09}, "activation_over_the_host's_own_atom_eV": {"r²SCAN": -0.29, "PBEsol": 0.05, "RPBE": -0.29}, "barrier_of_the_host's_own_atom_eV": {"r²SCAN": 0.61, "PBEsol": 0.49, "RPBE": 0.56}, "vacancy's_formation_energy_with_no_guest_eV": {"r²SCAN": 2.11, "PBEsol": 2.2, "RPBE": 1.99}, "log10_of_the_hop's_rate_per_s": {"100 °C": {"r²SCAN": 8.6, "PBEsol": 8.3, "RPBE": 8.0, "spread": 0.6}, "400 °C": {"r²SCAN": 10.8, "PBEsol": 10.6, "RPBE": 10.4, "spread": 0.4}}, "in_r²SCAN": {"with_no_vacancy": {"distance_from_the_site_Å": 0.6, "neighbours": {"N": {"count": 1, "shortest_Å": 2.11, "mean_Å": 2.11}, "W": {"count": 8, "shortest_Å": 2.51, "mean_Å": 2.72}}, "charge_e": -0.33, "volume_Å³": 13.7, "moment_μB": 0.0}, "at_the_start": {"neighbours": {"W": {"count": 9, "shortest_Å": 2.64, "mean_Å": 2.98}}, "charge_e": -0.23, "volume_Å³": 16.6, "moment_μB": 0.0}, "at_the_top": {"neighbours": {"W": {"count": 9, "shortest_Å": 2.68, "mean_Å": 2.92}}, "charge_e": -0.07, "volume_Å³": 15.1, "moment_μB": 0.0, "atoms_near": "N -0.49 1.92 -1.57; W -0.14 -0.48 2.64; W -2.56 -0.67 -0.98; W -1.23 -2.37 0.92; W -0.34 -2.27 -1.66; W -2.52 0.15 1.45; W 1.84 -0.97 -2.15; W -0.61 0.37 -2.97; W -0.04 2.31 2.03; W -2.27 2.04 -0.39; W 1.50 1.90 -2.38; N 1.92 2.84 -0.55; W -0.02 3.53 -0.37"}, "moving_most_across_the_top": "W, 3.9 Å from the guest", "at_the_end": {"neighbours": {"N": {"count": 1, "shortest_Å": 2.38, "mean_Å": 2.38}, "W": {"count": 10, "shortest_Å": 2.71, "mean_Å": 2.94}}, "charge_e": -0.08, "volume_Å³": 15.1, "moment_μB": 0.0}, "jump_Å": 1.73, "neighbours_left_behind": 5, "other_atoms_that_moved_over_1_Å": [], "band": [[0.0, 0.0], [0.2, 0.03], [0.4, 0.05], [0.6, 0.08], [1.0, 0.21], [1.4, 0.25], [1.6, 0.25], [1.7, 0.14], [1.7, 0.03]], "moved_with_spin": false, "rise_in_the_cell's_pressure_from_start_to_top_GPa": -0.04, "estimated_change_at_a_relaxed_volume_eV": {"barrier": 0.0}}}], "run_times": ["r²SCAN relaxations and elastic bands in our DFT code, for a hop into a vacancy, 7 runs (99 atoms): 30 to 52 s each on one H200.", "searches for lower electronic states, and single points in r²SCAN, PBEsol and RPBE, in our DFT code, 15 runs (99 to 100 atoms): 28 to 128 s each on one H200.", "a search for paths on the learned potential PET-MAD-S 1.6, 4 runs (99 atoms): 179 to 500 s each on 4 vCPUs (AMD EPYC, Intel Xeon).", "r²SCAN relaxations in our DFT code, of a guest on the host's site, 4 runs (100 atoms): 14 to 19 s each on one H200.", "r²SCAN relaxations and elastic bands in our DFT code, for a hop into a vacancy (99 atoms): 34 s on one H100.", "r²SCAN relaxation of an element's crystal in our DFT code, 2 runs (1 atoms): 9 s each on 8 vCPUs (AMD EPYC).", "PBEsol relaxation of an element's crystal in our DFT code, 2 runs (1 atoms): 7 s each on 8 vCPUs (AMD EPYC).", "RPBE relaxation of an element's crystal in our DFT code, 2 runs (1 atoms): 8 s each on 8 vCPUs (AMD EPYC)."]}